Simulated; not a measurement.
{"film": "amorphous Ga₂O₃", "defect": "one H in an oxygen vacancy", "series": "Single H atoms in oxygen vacancies in amorphous Ga₂O₃, from site to site", "method": "Plane-wave PAW DFT in our DFT code, at the one k-point (¼, ¼, ¼) and at the film's own fixed lattice. r²SCAN found the structures, with the middle of a smooth cutoff at 330 eV in the searches and then at 540 eV. HSE06, DD-PBE0 and HISS are single points at those structures, at 510 eV. DD-PBE0 has 1/ε∞ = 0.307 of exact exchange, by the film's calculated ε∞, and HISS is a double range-separated hybrid. An even number of electrons was relaxed without spin, and then tested for a lower magnetic state in r²SCAN, but in the hybrids only at saddles with a narrow gap. \"HSE06, relaxed\" is no single point, but has each structure converged again in HSE06. At each charge DFT relaxed starting structures about the site, and for a full shell that stayed there a learned potential proposed more. The lowest form at the site was taken, which needn't be the lowest in the cell. Where hops were searched, it then settled, step by step, into any lower minimum that it reaches with its electrons kept, either over less than 0.2 eV or, if that minimum is no hop away, by a way no higher than its lowest hop. Values are for the settled form unless they say otherwise. Only forms with the H on metal were searched, and a hydroxyl beside trapped electrons may lie lower. Further electrons count as the defect's if a metal within 4.2 Å of the H has a good share of them, so their trap may be a new bond beside it. Some starts at −1 moved metals or an O by 1 to 3 Å to make room for one, and how fast such a form arises is unknown. The learned potential followed up only the first round of those starts, and only where that gave a new or lower form. A formation energy has the Fermi level at the conduction edge, counts O from ½O₂ and H from ½H₂ at rest, and has Kumagai and Oba's correction for a charge's images. A level (q/q′) is the Fermi level at which those charges tie. Levels are counted from the same method's conduction edge in the perfect cell, with its atoms at rest, so a negative one is in the gap and a positive one in the band. That edge is at Γ, from a 2×2×2 mesh. Electrons that spread over more than a quarter of the atoms are the band's, and give no value. Atoms' shares and charges, lengths and harmonic wavenumbers are r²SCAN's. A free energy adds the ideal gas and three modes for each atom that comes or goes, and no other change in the film's vibrations or edges. To see whether the glass itself had relaxed, each full shell's form was undone, with any missing O put back in the best of up to 25 holes. A form one hop away wasn't, and may include such a gain. It's the end of one of the lowest few hops, and others may end lower. In, Ga and Zn count as bonded to O within 2.65, 2.35 and 2.5 Å, and to H within 2.45, 2.2 and 2.25. A bond to O is broken or made if it passes that by 0.15 Å on both sides. Coordinates are in Å from the O, the vacant site, the H or the middle of two H.", "film's_making": "The film is modelled by 8 cubic, periodic and stoichiometric cells of 180 atoms, with no surface and no hydrogen of their own. A learned potential cooled each from a melt, at 10 K/ps from 1,900 to 700 K, at no pressure. r²SCAN relaxed the cells to zero pressure, though a cube keeps a shear stress of about 1 GPa, and aged them: it put a vacancy (neutral, and +2) or a proton at each O, or a hydride beside each metal atom, relaxed, undid that and relaxed again, and kept any form that was over 0.04 eV lower with no O–O or metal–metal bond. A wider search can still find lower ones. A sputtered or ALD film isn't made so, and its structure may differ.", "known_errors": "At 34 sites r²SCAN's search was repeated with twice the effort and another seed. Of their 60 forms, 49 kept their energy within 0.05 eV. Seven came out lower, by up to 0.4 eV (about 30% of r²SCAN's gap), and four higher, by up to 0.75. Forms in five compositions were relaxed again in cells eight times as large, in r²SCAN at the lower cutoff and with no new search. Some bare vacancies then gave their electrons to the band, and fell by 0.4 to 1.5 eV (30% of r²SCAN's gap or more), so the small cell can hold forms that a film wouldn't. They were all three neutral ones whose filled level lay within 0.3 eV of the conduction edge, three of 13 from there to 0.7, and seven of nine at +1 within 0.6, but none of 13 deeper forms. With electrons kept at the defect, 39 levels moved by 0.05 eV (root mean square; 4% of that gap), and 81 formation energies by 0.06, but 20 others, in which more than five atoms move over 0.5 Å, by 0.18 (15%). At the same structures, 16 r²SCAN levels differed in VASP by 0.04 eV, and 40 formation energies by 0.07 (root mean squares; 3 and 5% of the gap). From each method's conduction edge, 29 levels lay on average 0.57 eV higher in r²SCAN than in the RPA with G₀W₀'s edge, and 0.40 higher in HSE06 (19 and 14% of G₀W₀'s gap). DD-PBE0's and HISS's differed from the RPA's by 2 and 5% of it (root mean squares), though their gaps are 17% wider. Those tests were made before starts that rearrange the film were added at −1. With about twice the starts, that form's energy then stayed within 0.05 eV at 11 of 16 sites, fell at two, by up to 0.7 eV (about half of r²SCAN's gap), and rose at three, by up to 0.5. In cells eight times as large, 20 forms with two electrons trapped beside one H were relaxed again too. Five of the nine whose filled level lay over r²SCAN's conduction edge or within 0.3 eV of it gave them to the band, but none of 11 deeper ones. With their electrons kept, their levels moved by 0.05 eV (root mean square; 3% of r²SCAN's gap). ", "lab_check": "We found no measured thermodynamic level or formation energy of this defect in an amorphous film, so those and their trends with composition are unchecked. In crystalline ZnO, r²SCAN makes H on an O site a shallow donor, as is observed. Five of hydrogen's harmonic wavenumbers in crystalline ZnO and In₂O₃ were 5.3% from measured ones in r²SCAN (root mean square, with the stretches' anharmonicity taken out), which just misses our bar of 5%. This defect's two were 8% low and 5% high. HSE06's gap of amorphous InGaZnO₄ is 21% under measured ones, and DD-PBE0's and HISS's are 8 to 9% over.", "cell": {"atoms": "Ga72 O108", "side_Å": 12.96, "film's_density_g/cm³": 5.26}, "site": "cell 8, site 129 (Ga3), an O that was chosen at random, apart from its cell's others", "that_O_in_the_perfect_film": {"its_metals_(and_how_many_O_each_has)": "Ga at 1.85 Å (4 O), Ga at 1.92 Å (5 O), Ga at 1.95 Å (5 O)", "Bader_charge_e": -1.32, "electron's_potential_energy_over_the_mean_at_O_eV": 0.2, "atoms_within_3.5_Å_xyz": "O 0.00 0.00 0.00; Ga 1.13 1.27 -0.71; Ga 0.07 -1.01 1.63; Ga 0.07 -1.55 -1.18; O 0.77 -2.36 0.42; O -0.72 0.58 2.56; O -1.79 -1.21 -1.72; O 1.39 -0.86 -2.32; O -1.43 2.46 0.37; O 0.49 1.71 -2.41; O 2.86 0.71 -0.80; Ga -2.16 1.37 1.73; O 1.36 2.84 0.33; O -3.11 0.27 0.63; Ga -2.99 0.06 -1.24; O 1.41 -0.85 2.90; O -1.25 -2.26 2.17"}, "cell's_gap_eV": {"r²SCAN": 2.52, "HSE06": 3.67, "DD-PBE0": 4.97, "HISS": 4.71, "HSE06, relaxed": 3.71}, "calculated_static_permittivity_in_the_correction": 11.1, "charges": [{"charge": "+1", "starting_structures": "23", "hydrogen_is": "H on metal", "hydrogen": [{"nearest_O_Å": 2.498, "its_metals": "Ga at 1.59 Å (3 O), Ga at 2.15 Å (4 O)", "Bader_charge_e": -0.46}], "from_the_chosen_site_Å": 0.4, "film's_change": {"furthest_move": "O by 0.35 Å"}, "atoms_within_3.5_Å_xyz": "H 0.00 0.00 0.00; Ga 1.07 1.02 -0.60; Ga -0.03 -1.85 -1.10; O 0.66 -2.34 0.58; Ga -0.09 -1.50 2.07; O -0.72 0.22 2.53; O -1.54 2.11 0.55; O 1.29 -1.09 -2.09; O 0.44 1.46 -2.31; O -1.85 -1.47 -1.49; O 2.78 0.44 -0.60; O 1.27 2.58 0.48; Ga -2.28 1.04 1.91; O -3.19 -0.08 0.81; Ga -3.12 -0.22 -1.06; Ga -0.24 3.11 1.37", "H's_wavenumbers_cm⁻¹": [1745, 865, 707], "formation_energy_eV": {"r²SCAN": 4.15, "HSE06": 4.25, "DD-PBE0": 4.81, "HISS": 4.81, "HSE06, relaxed": 4.27}, "of_which_the_images'_correction_in_r²SCAN_eV": 0.14, "to_add_for_a_free_energy_eV": {"for its H, against 0.05 bar of H₂": {"100 °C": 0.32, "250 °C": 0.44}, "note": "Those two gases can't be in equilibrium together. In H₂, water sets a far lower potential for O, which wasn't calculated."}}, {"charge": "0", "starting_structures": "11, of which 5 gave electrons to the conduction band", "hydrogen_is": "H on metal", "hydrogen": [{"nearest_O_Å": 2.465, "its_metals": "Ga at 1.59 Å (3 O), Ga at 2.19 Å (4 O)", "Bader_charge_e": -0.46}], "trapped_electrons": {"of_the_highest_filled_level": "Ga with 3 O has 39% (and gains 0.52 e)"}, "from_the_chosen_site_Å": 0.32, "film's_change": {"furthest_move": "Ga by 0.97 Å", "move_over_0.5_Å": "2 Ga and 2 O", "bonds_broken": "2 Ga–O", "bonds_made": "3 Ga–O"}, "trapped_electrons'_Kohn–Sham_level_eV": {"r²SCAN": -0.36, "HSE06": -0.87, "DD-PBE0": -1.95, "HISS": -1.41, "HSE06, relaxed": -1.0}, "formation_energy_eV": {"r²SCAN": 5.2, "HSE06": 5.2, "DD-PBE0": 5.33, "HISS": 5.66, "HSE06, relaxed": 5.17}}, {"charge": "−1", "starting_structures": "60, of which 14 gave electrons to the conduction band, 6 trapped their charge elsewhere in the film and 3 went to another place or bonding", "hydrogen_is": "H on metal", "hydrogen": [{"nearest_O_Å": 2.446, "its_metals": "Ga at 1.54 Å (3 O)", "Bader_charge_e": -0.43}], "trapped_electrons": {"of_the_highest_filled_level": "Ga with 3 O has 18% (and gains 0.71 e), Ga with 3 O has 16% (and gains 0.59 e)", "closest_of_those_metals": "Ga–Ga at 2.50 Å, against 2.86 in the perfect film"}, "from_the_chosen_site_Å": 0.81, "film's_change": {"furthest_move": "O by 1.78 Å", "move_over_0.5_Å": "5 O and 1 Ga", "bonds_broken": "4 Ga–O", "bonds_made": "3 Ga–O"}, "atoms_within_3.5_Å_xyz": "H 0.00 0.00 0.00; Ga 1.16 0.81 -0.61; Ga 0.00 -2.14 -0.68; O -1.49 1.84 0.61; Ga 0.00 -1.83 1.80; O -0.69 -0.14 2.54; O 0.62 1.18 -2.37; O 1.25 -1.48 -1.97; O 1.37 2.35 0.52; O 2.83 0.10 -0.58; O -1.75 -1.82 -1.49; Ga -2.19 0.69 1.92; Ga -0.16 2.78 1.46; O -3.13 -0.37 0.79; Ga -3.03 -0.60 -1.07", "H's_wavenumbers_cm⁻¹": [2025, 821, 615], "trapped_electrons'_Kohn–Sham_level_eV": {"r²SCAN": -1.77, "HSE06": -2.58, "DD-PBE0": -3.75, "HISS": -3.32, "HSE06, relaxed": -2.52}, "formation_energy_eV": {"r²SCAN": 4.33, "HSE06": 3.98, "DD-PBE0": 3.55, "HISS": 3.9, "HSE06, relaxed": 3.97}, "of_which_the_images'_correction_in_r²SCAN_eV": 0.07, "to_add_for_a_free_energy_eV": {"note": "Those two gases can't be in equilibrium together. In H₂, water sets a far lower potential for O, which wasn't calculated."}}], "level_(+1/−1)_from_the_conduction_edge_eV": {"r²SCAN": 0.09, "HSE06": -0.13, "DD-PBE0": -0.63, "HISS": -0.45, "HSE06, relaxed": -0.15}, "stable_charge_at_the_conduction_edge,_before_any_hop": {"r²SCAN": "+1", "HSE06": "−1", "DD-PBE0": "−1", "HISS": "−1", "HSE06, relaxed": "−1"}, "those_methods_agree_on_it": false, "formation_energy_of_this_site's_vacancy_with_no_H,_before_any_settling_elsewhere,_by_charge_eV": {"+2": {"r²SCAN": 5.31, "HSE06": 5.6, "DD-PBE0": 6.7, "HISS": 6.53, "HSE06, relaxed": 5.65}, "0": {"r²SCAN": 4.56, "HSE06": 4.41, "DD-PBE0": 4.53, "HISS": 4.85, "HSE06, relaxed": 4.4}}, "energy_of_filling_it_from_H₂,_for_each_H,_with_electrons_at_the_conduction_edge_eV": {"from charge 0 to +1": {"r²SCAN": -0.42, "HSE06": -0.16, "DD-PBE0": 0.29, "HISS": -0.04, "HSE06, relaxed": -0.13}, "from charge +2 to +1": {"r²SCAN": -1.17, "HSE06": -1.35, "DD-PBE0": -1.88, "HISS": -1.72, "HSE06, relaxed": -1.37}}, "notes": ["At charge 0, in r²SCAN, the highest filled level lies over the conduction edge or within 0.6 eV of it, so in a larger cell the band may take its electrons.", "At charge −1, the film doesn't go back once the defect is undone, but in r²SCAN stays 0.13 eV over where it began."], "note_on_the_runs": "A run of rough relaxations has up to four, with the time of all and the steps of the longest.", "run_times": ["rough r²SCAN relaxations of a search, in our DFT code, 14 runs (180 atoms): 46 to 382 s each on 8 vCPUs (AMD EPYC).", "relaxations with a learned potential, and not DFT, 2 runs (180 atoms): 6 s each on one shared H100.", "rough r²SCAN relaxations of a search, in our DFT code, 30 runs (180 atoms): 134 to 4,228 s each on 4 vCPUs (AMD EPYC, Intel Xeon).", "r²SCAN relaxation and single point, in our DFT code, 5 runs (180 atoms): 233 to 1,214 s each on 8 vCPUs (AMD EPYC, Intel Xeon).", "single points in HSE06, DD-PBE0, HISS, with the search for lower states, in our DFT code, 2 runs (180 atoms): 48 to 50 s each on one H200.", "HSE06 relaxation and single point, in our DFT code, 2 runs (180 atoms): 24 to 30 s each on one H200.", "r²SCAN force constants by finite differences, in our DFT code, 3 runs (180 atoms): 217 to 320 s each on 8 vCPUs (AMD EPYC).", "single points in HSE06, DD-PBE0, HISS, with the search for lower states, in our DFT code, 2 runs (180 atoms): 51 to 90 s each on one H100.", "HSE06 relaxation and single point, in our DFT code, 2 runs (180 atoms): 30 to 46 s each on one H100.", "the molecule O₂ in each method, in our DFT code (2 atoms): 46 s on one H200.", "the molecule H₂ in each method, in our DFT code (2 atoms): 47 s on one H200.", "single points in r²SCAN, HSE06, DD-PBE0, HISS, with the search for lower states, in our DFT code (180 atoms): 123 s on one H200.", "single points in HSE06, with the search for lower states, in our DFT code (180 atoms): 40 s on one H200."]}